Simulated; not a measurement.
{"formula": "Ca4TeSe3", "space_group": "P2/c", "property": "band gap", "method": {"name": "HSE06, without phonons or spin–orbit coupling, but for the values that name the coupling", "program": "dft", "known_error": "In our tests on 150 semiconductors to which it gave 1 to 4 eV, HSE06 missed the measured gap by 0.3 eV on average, and was up to about 1 eV too narrow in ionic ones."}, "notes": ["The change that spin–orbit coupling makes to the gap is from HSE06 made self-consistent with it.", "In our tests on 16 gaps under 4 eV, HSE06 with the coupling was 0.2 eV narrower than measured on average, and it can be 1 eV narrower in an ionic crystal."], "values": {"band_gap_eV": 2.64, "gap_type": "direct", "valence_top_at": "Γ", "conduction_bottom_at": "Γ", "least_direct_gap_eV": 2.64, "band_gap_with_spin_orbit_eV": 2.45, "least_direct_gap_with_spin_orbit_eV": 2.45}, "structure": {"cell": {"a": 7.377, "b": 8.523, "c": 7.371, "beta": 109.51}, "sites": [["Ca", "4g", 0.2521, 0.1178, 0.0077], ["Ca", "4g", 0.2634, 0.3673, 0.4978], ["Te", "2e", 0, 0.6257, 0.25], ["Se", "2e", 0, 0.1231, 0.25], ["Se", "2f", 0.5, 0.3728, 0.25], ["Se", "2f", 0.5, 0.8769, 0.25]], "relaxed_in": "r²SCAN+rVV10", "starting_structure": "a calculated one from the Alexandria database"}, "ground_state": {"method": "r²SCAN+rVV10", "program": "dft", "energy_above_hull_meV_per_atom": 20, "band_gap_eV": 2.17, "band_gap_with_spin_orbit_eV": 2.0, "magnetic_order": "none"}, "run_times": {"this_property": ["HSE06 single point with band energies (16 atoms, 3×3×3 k-mesh, bands at 3 k-points): 48 s on 16 vCPUs (AMD EPYC).", "HSE06 single point (16 atoms, 8 k-points): 10 s on 16 vCPUs (AMD EPYC).", "HSE06+SOC single point (16 atoms, 8 k-points): 86 s on 16 vCPUs (AMD EPYC).", "Together these used 38 vCPU-minutes."]}}